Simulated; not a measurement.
{"formula": "Zn3WN4", "space_group": "Pmn2_1", "property": "point defect", "of": {"defect": "N on W's site"}, "method": {"name": "r²SCAN supercell at one k-point, searched from several starting structures in PBEsol, corrected for its size, and set against HSE06's band edges", "program": "VASP 6.6.1, with our DFT code for the band edges and the permittivity, and pydefect 0.10.1 for the correction", "known_error": "This sort of defect wasn't checked systematically, but donors' levels deeper than 0.1 eV were 0.4 eV from measured ones on average, and anion vacancies' 0.6 eV; formation energies were 0.5 eV off for Schottky and Frenkel pairs, nearly all in halides, and a like calculation of neutral oxygen vacancies was 0.8 eV off."}, "notes": ["Charges from +3 to −1 were calculated, in a supercell of 64 atoms whose images lie 10.1 Å apart. There, at one mean-value k-point, away from Γ, VASP relaxed 18 defect structures with PBEsol, and then, with r²SCAN, the best at each charge that the defect held. A relaxation stops, often at its first step in the second functional, once it is predicted to gain under 4 meV more in the first or 8 meV in the second, and that gain is counted. One that runs out of steps may have up to 50 meV left. The size correction (after Kumagai and Oba) uses a static permittivity of 11.4 to 13.6 by axis.", "This N has no valence electron left to give once the defect's charge is −1, so at +3 the further holes are on the host's atoms. Only the nearest neighbours are listed, so longer bonds may be left out. HSE06 often makes so wide a gap too narrow, by a few tenths of an eV or, in the widest, by over 2 eV, so levels may lie further from one edge or both than is given, and one just inside the true gap may be missed. The edges' error also passes into the formation energies of charged states, and of those with a shallow or localised carrier.", "The remaining notes are on the crystal's structure and ground state.", "The gap in r²SCAN is typically 20 to 30% too narrow, by our tests."], "caution": "Some of these results are doubtful; see the notes after them.", "values": {"host_band_gap_eV": 3.84, "stable_charges": null, "transition_levels": [{"charges": "+3/+2", "above_valence_band_eV": 1.19, "below_conduction_band_eV": 2.65}, {"charges": "+2/-1", "above_valence_band_eV": 1.61, "below_conduction_band_eV": 2.23}], "formation_energy_with_fermi_level_at_valence_band_top_eV": {"+3": 4.6, "+2": 5.79, "+1": 7.45, "0": 9.57, "-1": 10.62}, "formation_energy_with_fermi_level_in_mid_gap_eV": 8.7, "growth_for_these_energies": {"chemical_potentials_from_elements_at_0_K_eV": {"N": -0.78, "W": -0.23}, "in_equilibrium_with": ["elemental Zn", "solid W₂N₃ from the Materials Project"]}, "unpaired_electrons": {"+3": 0, "+2": 1, "-1": 0}}, "structure": {"cell": {"a": 6.514, "b": 5.634, "c": 5.309}, "sites": [["Zn", "2a", 0, 0.1676, 0], ["Zn", "4b", 0.2487, 0.3324, 0.4993], ["W", "2a", 0, 0.83, 0.5], ["N", "2a", 0, 0.1433, 0.6163], ["N", "2a", 0, 0.8292, 0.1498], ["N", "4b", 0.2366, 0.6735, 0.6159]], "relaxed_in": "r²SCAN", "starting_structure": "a calculated one from the Materials Project"}, "ground_state": {"method": "r²SCAN", "program": "our DFT code", "energy_above_hull_meV_per_atom": 0, "magnetic_order": "none"}, "notes_on_the_results": {"notes": ["Aligned by the mean electrostatic potential, HSE06's valence-band top lies 0.57 eV below r²SCAN's, and its conduction-band bottom 0.25 eV above r²SCAN's, whose gap is 3.02 eV with the supercell's settings. These values leave out spin–orbit coupling, which hardly changes the ground state's gap. Unless it is said below, a deep level stays put while those edges move, so its depth changes by that edge's shift.", "The level (+2/−1) takes more than one electron at once (negative U), and there the charge +1 lies 0.05 eV higher and 0 lies 0.56 eV higher.", "At a charge of −1, it has 4 N at 1.51 to 1.54 Å, where W had 4 N at 1.87 Å. At a charge of +2, with one unpaired electron and 74% of the atoms' spin on two N, it has 3 N at 1.32 to 1.45 Å, where W had 4 N at 1.87 Å (of which 1 N is now 2.29 Å away), and lies 0.6 Å off the site, and one N atom has moved 1.7 Å off its site, and two N have formed a bond of 1.36 Å. At a charge of +3, it has 3 N at 1.28 to 1.57 Å, where W had 4 N at 1.87 Å (of which 1 N is now 2.32 Å away), and lies 0.6 Å off the site, and one N atom has moved 1.7 Å off its site, and two N have formed a bond of 1.22 Å.", "By these energies the crystal can't form from N₂ at 1000 K and 1 bar (−1.03 eV for N), so the growth that needs the least of that gas is taken, whether or not it is the best.", "A separate search, for the crystal's doping limits, found this defect lower, with a formation energy at the valence-band top of 13.90 eV at a charge of −2, 17.48 eV at −3, 21.06 eV at −4 and 25.78 eV at −5. So which charges are stable isn't settled, nor is any level or energy that this undercuts.", "These numbers aren't settled, and are only for information. The charges that came out stable are +3, +2 and −1."]}, "run_times": {"this_property": ["Our DFT code, r²SCAN single point (16 atoms, 48 k-points): 11 s on 4 vCPUs (AMD EPYC).", "Our DFT code, HSE06 single point with band energies (16 atoms, 54 k-points, bands at 6 k-points): 1.8 min on 16 vCPUs (AMD EPYC).", "Our DFT code, r²SCAN single point with band energies (16 atoms, 108 k-points, bands at 4 k-points): 21 s on 4 vCPUs (AMD EPYC).", "Our DFT code, r²SCAN DFPT Γ-point phonons, permittivity and Born charges with their ground state (16 atoms, 48 k-points, further k-points of its own for the field's response): 45 s on 16 vCPUs (AMD EPYC).", "pydefect, finite-size charge corrections, 26 runs: 2 to 4 s each on 4 vCPUs, summing to 67 s.", "Its runs, timed or not, include those on the perfect crystal, and any on an element, but not those behind its hull of competing phases."]}}